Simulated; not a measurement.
{"formula": "Rb2Th(BO3)2", "space_group": "R-3m", "property": "refractive index and optical absorption", "method": {"name": "r²SCAN by independent particles, moved to HSE06's gap, without excitons, local fields, phonons or spin–orbit coupling", "program": "dft", "known_error": "In our tests on 54 crystals with direct gaps over 1.2 eV, it missed the refractive index measured below the gap by 3% on average, while Abbe numbers were about a quarter too high, and absorption near the edge was often only half the measured."}, "notes": ["The remaining notes are on the crystal's structure and ground state.", "The gap in r²SCAN is typically 20 to 30% too narrow, by our tests."], "values": {"refractive_index_at_long_wavelengths": 1.69, "electronic_permittivity": 2.85, "refractive_index_at_589_nm": 1.7, "refractive_index_at_589_nm_by_polarisation": {"across c": 1.73, "along c": 1.66}, "birefringence_at_long_wavelengths": 0.069, "birefringence_at_589_nm": 0.074, "abbe_number": 57, "onset_of_direct_absorption_at_1_per_μm_eV": 6.92, "onset_above_band_gap_eV": 1.23, "onset_of_direct_absorption_at_10_per_μm_eV": 7.19, "direct_absorption_at_589_nm_per_μm": 0, "efficiency_of_an_ideal_solar_cell_0.5_μm_thick_by_direct_absorption_percent": 0.0}, "structure": {"cell": {"a": 5.586, "c": 19.109}, "sites": [["Rb", "6c", 0, 0, 0.2077], ["Th", "3a", 0, 0, 0], ["B", "6c", 0, 0, 0.4064], ["O", "18h", 0.1427, 0.8573, 0.5938]], "relaxed_in": "r²SCAN", "starting_structure": "a calculated one from the Alexandria database"}, "ground_state": {"method": "r²SCAN", "program": "dft", "energy_above_hull_meV_per_atom": 22, "magnetic_order": "none"}, "notes_on_the_results": {"notes": ["Every transition is moved up by 1.03 eV, which makes the least direct gap 5.70 eV, as in HSE06. That is also its band gap.", "The transition across r²SCAN's least direct gap, at Γ, is forbidden or nearly so: its Kane energy 2|p|²/m is under 0.01 eV. The first transition at that point whose mean Kane energy is 1 eV or more lies 1.51 eV higher.", "Direct absorption that is under 1 per μm, but can still matter in a thick piece, begins at the least direct gap of 5.70 eV.", "Some polarisation reaches 1 per μm at 6.89 eV, and at 7.14 eV all of them do, a spread of 0.25 eV. By axis, it is first reached at 6.89 eV across c and 7.14 eV along c.", "Up to 13 eV, the mean ε₂, smoothed by 0.1 eV, has peaks of 3.6 at 8.9 eV and 3.1 at 10.2 eV.", "The onsets share the error of HSE06's gap. In our tests on crystals other than halides to which it gave 4 to 6 eV, HSE06 missed 14 measured band gaps by 0.4 eV on average, nearly always too narrow, and 28 edges of absorption by as much, either way."]}, "run_times": {"this_property": ["HSE06 single point with band energies (11 atoms, 36 k-points, bands at 2 k-points): 16 s on 16 vCPUs (Intel Xeon).", "r²SCAN single point with independent-particle optics (11 atoms, 108 k-points, 85 bands, k·p interpolation between the k-points): 28 s on 4 vCPUs (Intel Xeon).", "r²SCAN single point with independent-particle optics (11 atoms, 108 k-points, 1 k-point for the optics, 35 empty bands): 11 s on 4 vCPUs (Intel Xeon).", "Together these used 6.9 vCPU-minutes."]}}